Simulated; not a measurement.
{"formula": "BiNiNpO6", "space_group": "P-31c", "property": "band gap", "method": {"name": "HSE06, without phonons or spin–orbit coupling", "program": "dft", "known_error": "In our tests on 44 magnetic insulators of 3d metals, HSE06 missed the measured gap, mostly an edge of absorption, by 0.7 eV on average, and was usually too wide."}, "notes": ["Whether the gap is direct is judged in the zone of the magnetic cell, which is twice as large as the crystal's primitive cell and folds its bands.", "Spin–orbit coupling, which is left out, may narrow this gap, as it does those of UO₃'s forms by 0.4 to 1.0 eV (Wei et al., 2025).", "Without it, HSE06's gaps for four of those are 0.3 to 1.3 eV wider than the measured ones.", "HSE06 can hold up moments and open a false gap in a compound that is really a metal, as many with one d electron or a mixed valence are.", "HSE06 with spin–orbit coupling isn't set up here for magnets.", "The remaining notes are on the crystal's structure and ground state.", "The ground state's band edges weren't searched for again with spin–orbit coupling, so its gap with that may be too wide. The ground state's two gaps alone don't show whether spin–orbit coupling has inverted the bands.", "r²SCAN+U can choose the wrong magnetic order, or give one to a crystal that really has none."], "caution": "The crystal's structure or ground state is in some doubt; see the notes after the results.", "structure": {"cell": {"a": 5.3, "c": 10.11}, "sites": [["Bi", "2b", 0, 0, 0], ["Ni", "2c", "1/3", "2/3", 0.25], ["Np", "2d", "2/3", "1/3", 0.25], ["O", "12i", 0.0068, 0.3601, 0.6393]], "relaxed_in": "r²SCAN+U (U = 2.4 eV on Ni)", "starting_structure": "a calculated one from the Alexandria database"}, "values": {"band_gap_eV": 1.79, "gap_type": "indirect", "least_direct_gap_eV": 1.83, "band_gap_with_spin_orbit_eV": null, "sizes_of_the_largest_moments_within_atomic_spheres_μB": {"Ni": 1.69}}, "ground_state": {"method": "r²SCAN+U", "program": "dft", "energy_above_hull_meV_per_atom": 57, "band_gap_eV": 0.35, "band_gap_with_spin_orbit_eV": 0.18, "magnetic_order": "antiferromagnetic", "kind_of_order_is_decided_in_this_method": false}, "notes_on_the_results": {"notes": ["The remaining notes are on the crystal's structure and ground state.", "The magnetic order is undecided, since the lowest states are too close to rank with confidence.", "The gap depends on the order: in r²SCAN+U and on the same k-points, another state, with a net moment of 2.0 μB per formula unit, has a gap that is 0.10 eV narrower."]}, "run_times": {"this_property": ["HSE06 single point with band energies (36 atoms, 16 k-points, bands at 4 k-points, spin-polarised): 11 min on 32 vCPUs (Intel Xeon)."]}}